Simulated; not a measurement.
{"formula": "BaAsS2", "space_group": "C2", "property": "electric field gradients and quadrupole couplings", "method": {"name": "r²SCAN+rVV10", "program": "dft", "known_error": "In our tests on 74 crystals, 83 quadrupole couplings of various elements lay typically 10% from the measured ones, and within 25% four times in five, though small ones can be far off."}, "notes": ["The gradients are for atoms at rest. Vzz is the tensor's principal value of largest size. A coupling is the size of eQVzz/h, for the isotope's tabulated quadrupole moment Q (Stone, IAEA, INDC(NDS)-0833, 2021). A site's number counts its element's sites in the structure's order.", "The remaining notes are on the crystal's structure and ground state.", "The gap in r²SCAN+rVV10 is typically 20 to 30% too narrow, by our tests."], "values": {"sites": {"Ba": {"Vzz_1e21_V_per_m2": -8.66, "asymmetry": 0.78, "isotope": "137Ba", "quadrupole_coupling_size_MHz": 49.4, "highest_NQR_line_MHz": 27.1}, "As": {"Vzz_1e21_V_per_m2": -19.7, "asymmetry": 0.46, "Vzz_axis": "at 71° to its shortest bond (to S)", "isotope": "75As", "quadrupole_coupling_size_MHz": 148, "highest_NQR_line_MHz": 76.6}, "S1": {"Vzz_1e21_V_per_m2": 18.6, "asymmetry": 0.21, "isotope": "33S", "quadrupole_coupling_size_MHz": 31.2, "highest_NQR_line_MHz": 15.7}, "S2": {"Vzz_1e21_V_per_m2": 17.5, "asymmetry": 0.07, "isotope": "33S", "quadrupole_coupling_size_MHz": 29.3, "highest_NQR_line_MHz": 14.7}}}, "structure": {"cell": {"a": 11.984, "b": 6.264, "c": 5.898, "beta": 90.68}, "sites": [["Ba", "4c", 0.177, 0, 0.2455], ["As", "4c", 0.0108, 0.4825, 0.7082], ["S", "4c", 0.0785, 0.1538, 0.7483], ["S", "4c", 0.1772, 0.4954, 0.2496]], "relaxed_in": "r²SCAN+rVV10", "starting_structure": "a calculated one from the Alexandria database"}, "ground_state": {"method": "r²SCAN+rVV10", "program": "dft", "energy_above_hull_meV_per_atom": 70, "magnetic_order": "none"}, "notes_on_the_results": {"notes": ["By Löwdin's projections, As's p orbital along the axis of Vzz holds 1.23 electrons, and the two across it 0.89 each on average. These counts move charge from anions to cations, so they compare only between sites with like neighbours, and to about 0.03 electron. In our tests such counts followed large changes of a gradient, but not always those of about 10%.", "The remaining notes are on the crystal's structure and ground state.", "Another structure of this formula, one from Alexandria in space group P2_1/c, lies 42 meV per atom below the crystal."]}, "run_times": {"this_property": ["r²SCAN+rVV10 single point with electric field gradients (8 atoms, 192 k-points): 28 s on 4 vCPUs (AMD EPYC).", "r²SCAN+rVV10 single point (8 atoms, 192 k-points): 36 s on 4 vCPUs (AMD EPYC).", "Together these used 4.3 vCPU-minutes."]}}